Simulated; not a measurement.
{"formula": "CrNpOSe2", "space_group": "C2/m", "property": "band gap", "method": {"name": "HSE06, without phonons or spin–orbit coupling", "program": "dft", "known_error": "We have no test on such magnets, and in our tests on four magnetic dioxides of actinides HSE06 missed the measured gap by 0.3 eV on average."}, "notes": ["The least direct gap is taken within one spin.", "HSE06's band edges were sought on its k-mesh, at points where the ground state's bands lie at or near their edges, and where its own levels pointed to a narrower gap. So a place that symmetry doesn't fix is usually taken from those bands, and is only rough.", "HSE06 can hold up moments and open a false gap in a compound that is really a metal, as many with one d electron or a mixed valence are.", "HSE06 with spin–orbit coupling isn't set up here for magnets.", "Spin–orbit coupling, which is left out, splits a partly filled f shell, and may change this gap markedly.", "Coordinates of k are in the reciprocal axes of the conventional cell.", "The remaining notes are on the crystal's structure and ground state.", "A partly filled 5f shell has several states in r²SCAN, and a calculation can end in one that is up to 0.1 eV per atom above the lowest, with another gap and another ranking of the magnetic orders.", "The ground state's moments on neptunium are the spins alone, without the orbital moments that spin–orbit coupling brings. The real moments on neptunium, and their order, may be quite different, or they may vanish.", "r²SCAN puts the filled 5f levels of neptunium too high and the empty ones too low, which can close a gap, and then makes its magnetic order unreliable.", "Without a U, r²SCAN can turn an insulating sulfide or selenide with moments into a metal, as r²SCAN did GaV₄S₈ in our tests, though most such metals had no gap in HSE06 either.", "r²SCAN can give a metal moments that are too large, or that the real one lacks, and can choose the wrong order."], "caution": "The crystal's structure or ground state is in some doubt; see the notes after the results.", "values": {"band_gap_eV": 0.21, "gap_type": "indirect", "valence_top_at": "zone-boundary point k = (0, 0, 0.5)", "conduction_bottom_at": "near k = (1, 0.35, −0.5)", "least_direct_gap_eV": 0.59, "least_direct_gap_at": "near k = (1, 0.3, −0.5)", "band_gap_with_spin_orbit_eV": null}, "structure": {"cell": {"a": 11.642, "b": 3.837, "c": 8.242, "beta": 90.84}, "sites": [["Cr", "2a", 0, 0, 0], ["Cr", "2d", 0, 0.5, 0.5], ["Np", "4i", 0.2255, 0, 0.3033], ["O", "4i", 0.3329, 0, 0.5566], ["Se", "4i", 0.0483, 0, 0.7001], ["Se", "4i", 0.3581, 0, 0.9676]], "relaxed_in": "r²SCAN", "starting_structure": "a calculated one from the Open Quantum Materials Database"}, "ground_state": {"method": "r²SCAN", "program": "dft", "energy_above_hull_meV_per_atom": 0, "band_gap_eV": 0.0, "band_gap_with_spin_orbit_eV": 0.0, "magnetic_order": "ferromagnetic", "kind_of_order_is_decided_in_this_method": false}, "notes_on_the_results": {"notes": ["Both edges belong to the majority spin.", "The remaining notes are on the crystal's structure and ground state.", "The magnetic order is undecided, since the lowest states are too close to rank with confidence.", "Spin–orbit coupling takes the ground state's density of states at the Fermi level from 0.24 to 0.32 per eV per atom."]}, "run_times": {"this_property": ["HSE06 single point with band energies, unfinished, 2 runs (10 atoms, 96 k-points, bands at 8 k-points, spin-polarised): 5.0 h each on 16 vCPUs (Intel Xeon).", "PBEsol+U single point, 7 runs (10 atoms, 12 k-points, spin-polarised): 5 s to 2.1 min each on 4 vCPUs, summing to 3.1 min.", "PBEsol+U search for the lowest filling of the orbitals (10 atoms, 12 k-points, spin-polarised, light settings): 18 s on 4 vCPUs (AMD EPYC).", "HSE06 single point with band energies, 3 runs (10 atoms, 96 k-points, spin-polarised): from 17 min (bands at 8 k-points) to 29 min (bands at 16 k-points) on 16 vCPUs (Intel Xeon), summing to 64 min.", "Together these used 177 vCPU-hours."]}}